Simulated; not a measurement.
{"formula": "Sr2CoO2Cl2", "space_group": "I4/mmm", "property": "relaxed structure and formation energy", "method": {"name": "r²SCAN+U (U = 2.3 eV on Co)", "program": "dft", "known_error": "On oxides and halides with a U in our tests, it missed measured formation enthalpies by 0.03 eV per atom and volumes by 1% on average. Its competing phases and elements may have used any of our builds. Put on one zero, their energies agreed within 0.13 meV per atom in nine of ten, but about one magnetic run in fifty ended in another state."}, "notes": ["A learned potential took the relaxation's first steps, and DFT finished it. No distortion of lower symmetry was looked for, except any that an order of spins or orbitals brings, so the crystal may be unstable against one.", "The hull is built from a list of measured and predicted phases of these elements, in the same method. Most of those were relaxed by a learned potential and then loosely by DFT, which in a few left the potential's cell as it was.", "The energies of the metals with a U, and of O₂, F₂ and Cl₂, each have a shift that is fitted to measured formation enthalpies.", "The formation energy is relative to fcc Sr (ferromagnetic in r²SCAN, unlike the real metal; the moments lower that metal by about 8 meV per Sr atom), Co's fitted energy, O₂'s fitted energy and Cl₂'s fitted energy.", "Our list of phases has no other structure of this formula, so none was compared.", "The relaxed crystal is itself among the listed phases, one from the Materials Project.", "Its gap is called direct or indirect in the zone of the magnetic cell, which is twice as large as the crystal's primitive cell and folds its bands.", "In our tests on oxides, the gap in r²SCAN with a U missed measured ones by 0.5 eV on average, and was about as often too wide as too narrow.", "r²SCAN+U can choose the wrong magnetic order, or give one to a crystal that really has none."], "caution": "Some of these results are doubtful; see the notes after them.", "structure": {"cell": {"a": 4.057, "c": 15.214}, "sites": [["Sr", "4e", 0, 0, 0.3927], ["Co", "2a", 0, 0, 0], ["O", "4c", 0, 0.5, 0], ["Cl", "4e", 0, 0, 0.1799]], "relaxed_in": "r²SCAN+U (U = 2.3 eV on Co)", "before_relaxation": {"source": "a calculated one from the Materials Project", "space_group": "I4/mmm", "cell": {"a": 4.04, "c": 15.251}, "sites": [["Sr", "4e", 0, 0, 0.3925], ["Co", "2a", 0, 0, 0], ["O", "4c", 0, 0.5, 0], ["Cl", "4e", 0, 0, 0.1798]]}}, "values": {"formation_energy_eV_per_atom": -2.5, "energy_above_hull_meV_per_atom": 0, "band_gap_eV": 2.88, "gap_is_direct": false, "least_direct_gap_eV": 2.98, "density_g_per_cm3": 4.47, "volume_Å3_per_atom": 17.89, "magnetic_order": "antiferromagnetic", "kind_of_order_is_decided_in_this_method": true, "net_moment_μB_per_formula_unit": 0.0, "dimensions_of_bonding": 3, "is_polar": false, "nearest_neighbours_Å": {"Co–O": 2.03, "Sr–O": 2.6, "Co–Cl": 2.74}, "neighbours": {"Sr": "4 O at 2.60 Å and 5 Cl (4 at 3.07 and 1 at 3.24 Å)", "Co": "4 O at 2.03 Å and 2 Cl at 2.74 Å [CoO₄Cl₂ octahedron]", "O": "2 Co at 2.03 Å (180° apart) and 4 Sr at 2.60 Å", "Cl": "1 Co at 2.74 Å and 5 Sr (4 at 3.07 and 1 at 3.24 Å)"}, "shortest_distances_of_other_pairs_Å": {"Sr–Sr": 3.26, "Sr–Co": 3.3}, "lowest_mixture_of_other_formulas": [{"formula": "Sr4OCl6", "space_group": "P6_3mc", "share_of_atoms": 0.524, "formation_energy_eV_per_atom": -2.928, "structure_is_from": "the Materials Project"}, {"formula": "SrCoO2", "space_group": "Cmcm", "share_of_atoms": 0.381, "formation_energy_eV_per_atom": -2.158, "structure_is_from": "our own calculations"}, {"formula": "CoO", "space_group": "P6_3mc", "share_of_atoms": 0.095, "formation_energy_eV_per_atom": -1.233, "structure_is_from": "the Materials Project"}], "energy_above_that_mixture_meV_per_atom": -27}, "notes_on_the_results": {"notes": ["Through its 4 O and 5 Cl, Sr shares faces with 5 Sr and 4 Co, edges with 4 Sr, and corners with 8 Sr and 1 Co. Through its 4 O and 2 Cl, Co shares faces with 8 Sr, and corners with 2 Sr and 4 Co (Co–O–Co 180°).", "The CoO in the mixture lies 4 meV per atom below its usual form, which is in space group Fm-3m (COD 1533087).", "Occupations of the d shells' natural orbitals, out of 1 for each spin, with U = 2.3 eV on Co: Co, majority 1.00 × 3, 0.99, 0.98 and minority 0.99 × 2, 0.23, 0.08, 0.06.", "The electrons with a U may settle in several states, and this is the lowest that a search found in this cell."]}, "run_times": {"relaxation_and_ground_state": ["r²SCAN+U single point, 13 runs: from 7 s (7 atoms, 64 k-points, spin-polarised) to 15 s (14 atoms, 72 k-points, spin-polarised, light settings) on 4 vCPUs (AMD EPYC), summing to 2.2 min.", "r²SCAN+U single point, 2 runs (14 atoms, spin-polarised): 8 s (100 k-points, light settings) and 12 s (160 k-points) on 16 vCPUs (AMD EPYC).", "r²SCAN+U search for the lowest filling of the orbitals, 2 runs (spin-polarised, light settings): 7 s (14 atoms, 15 k-points) and 12 s (7 atoms, 25 k-points) on 4 vCPUs (AMD EPYC).", "r²SCAN+U relaxation (7 atoms, 147 k-points, spin-polarised, 5 steps): 14 s on 4 vCPUs (AMD EPYC).", "r²SCAN+U relaxation (14 atoms, 36 k-points, spin-polarised, 5 steps): 11 s on 16 vCPUs (AMD EPYC).", "r²SCAN+U single point with band energies, 3 runs (14 atoms, 160 k-points, spin-polarised): from 11 s (bands at 10 k-points) to 18 s (bands at 63 k-points) on 16 vCPUs (AMD EPYC), summing to 43 s.", "Together these used 31 vCPU-minutes."]}}